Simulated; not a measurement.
{"formula": "CsRu(PO4)2", "space_group": "P-3", "property": "electric field gradients and quadrupole couplings", "method": {"name": "r²SCAN", "program": "dft", "known_error": "In our tests on 74 crystals, none a known magnet or with a U, 83 quadrupole couplings lay typically 10% from the measured ones, but small ones can be far off, and in four salts with nearly degenerate d orbitals Fe's Mössbauer splittings were mostly 1.6 to 3 times too large."}, "notes": ["The gradients are for atoms at rest. Vzz is the tensor's principal value of largest size. A coupling is the size of eQVzz/h, for the isotope's tabulated quadrupole moment Q (Stone, IAEA, INDC(NDS)-0833, 2021). A site's number counts its element's sites in the structure's order.", "The gradients are those of the magnetic state, whose order, uneven filling of the orbitals or slight distortion can give a site a gradient or an asymmetry that the structure's symmetry forbids. Where it makes a site's atoms differ, the largest is given. An NQR line leaves out the hyperfine field of that order, which would split it.", "The remaining notes are on the crystal's structure and ground state.", "r²SCAN can choose the wrong magnetic order, or give one to a crystal that really has none."], "caution": "The crystal's structure or ground state is in some doubt; see the notes after the results.", "values": {"sites": {"Cs": {"Vzz_1e21_V_per_m2": 6.21, "asymmetry": 0.02, "isotope": "133Cs", "quadrupole_coupling_size_MHz": 0.515, "highest_NQR_line_MHz": 0.11}, "Ru": {"Vzz_1e21_V_per_m2": -1.21, "asymmetry": 0.56, "isotope": "101Ru", "quadrupole_coupling_size_MHz": 13.4, "highest_NQR_line_MHz": 3.82}, "P": {"Vzz_1e21_V_per_m2": -5.02, "asymmetry": 0.01}, "O1": {"Vzz_1e21_V_per_m2": 7.08, "asymmetry": 0.01, "Vzz_axis": "along c (towards a neighbouring P)", "isotope": "17O", "quadrupole_coupling_size_MHz": 4.39, "highest_NQR_line_MHz": 1.32}, "O2": {"Vzz_1e21_V_per_m2": 11.2, "asymmetry": 0.28, "Vzz_axis": "at 18° to its shortest bond (to P)", "isotope": "17O", "quadrupole_coupling_size_MHz": 6.96, "highest_NQR_line_MHz": 2.06}}}, "structure": {"cell": {"a": 4.852, "c": 9.147}, "sites": [["Cs", "1a", 0, 0, 0], ["Ru", "1b", 0, 0, 0.5], ["P", "2d", "1/3", "2/3", 0.3155], ["O", "2d", "1/3", "2/3", 0.1532], ["O", "6g", 0.0565, 0.3484, 0.377]], "relaxed_in": "r²SCAN", "starting_structure": "a calculated one, made by putting other elements into a structure from the Materials Project or the Crystallography Open Database and relaxing it with the learned potential PET-OMat"}, "ground_state": {"method": "r²SCAN", "program": "dft", "energy_above_hull_meV_per_atom": 0, "magnetic_order": "antiferromagnetic"}, "notes_on_the_results": {"notes": ["By Löwdin's projections, O1's p orbital along the axis of Vzz holds 1.55 electrons, and the two across it 1.72 each on average; O2's p orbital along the axis of Vzz holds 1.50 electrons, and the two across it 1.75 each on average. These counts move charge from anions to cations, so they compare only between sites with like neighbours, and to about 0.03 electron. In our tests such counts followed large changes of a gradient, but not always those of about 10%.", "The remaining notes are on the crystal's structure and ground state.", "A non-collinear magnetic order, of which none was calculated, is likely to be lower.", "Without a U, the gap in r²SCAN of a compound with moments on an open d shell can be several times too narrow.", "The ground state leaves out spin–orbit coupling, which is strong on Ru, and can change or remove the moments, and with them the order and any gap."]}, "run_times": {"this_property": ["r²SCAN single point with electric field gradients (24 atoms, 128 k-points, spin-polarised): 40 s on 16 vCPUs (Intel Xeon).", "r²SCAN single point (24 atoms, 128 k-points, spin-polarised): 57 s on 16 vCPUs (Intel Xeon).", "Together these used 26 vCPU-minutes."]}}